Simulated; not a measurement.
{"title": "H* + H* → H₂(g), at two top atoms that face each other across a trough (Si–H and Si–H) on H-covered Si(110)", "sort": "recombinative desorption", "process": "epitaxy on Si from the vapour, or its doping, pretreatment or contamination", "equation": "H* + H* → H₂(g)", "surface": "H-covered Si(110): unreconstructed. Each dangling bond bears H. The site is two top atoms that face each other across a trough (Si and Si), which each bear H. In the equation, * marks a group on the surface.", "series": [{"series": "recombinative desorption, as the site changes (reaction: H* + H* → H₂(g); crystal: Si; face: (110); cover of the other sites: H)", "what_changes": "the site", "here": "at two top atoms that face each other across a trough (Si–H and Si–H)"}, {"series": "recombinative desorption, as the reaction changes (crystal: Si; face: (110); cover of the other sites: H; site: two top atoms that face each other across a trough)", "what_changes": "the reaction", "here": "H* + H* → H₂(g), at two top atoms that face each other across a trough (Si–H and Si–H)"}, {"series": "recombinative desorption, as the crystal changes (reaction: H* + H* → H₂(g); face: (110); cover of the other sites: H; site: two top atoms that face each other across a trough)", "what_changes": "the crystal", "here": "Si, at two top atoms that face each other across a trough (Si–H and Si–H)"}, {"series": "recombinative desorption, as the site's atoms change (reaction: H* + H* → H₂(g); crystal: Si; face: (110); cover of the other sites: H; site: two top atoms that face each other across a trough)", "what_changes": "the site's atoms", "here": "at two top atoms that face each other across a trough (Si–H and Si–H)"}], "method": {"slab": "The slab has 5 atomic layers, and was built at the bulk's r²SCAN+rVV10 lattice constants. Its lowest layer is held, as is the underside's ending of H. The top's reconstruction and cover were chosen, and weren't tested against others. For this record DFT relaxed all but the 24 held atoms of the slab's 84 (Si₆₀H₂₄), in a periodic cell of 11.53 by 10.87 Å at 90° (1.25 nm²) that is 25 Å high.", "dft": "Plane-wave PAW DFT in our DFT code, with a cutoff of 510 eV (around which the plane waves fade out), a 2×2 mesh of k-points shifted from Γ by 0.5 and 0.5 of a step, Gaussian smearing of 0.02 eV and a dipole correction. Each gas is one molecule in a box, at the same cutoff. Structures were converged on r²SCAN+rVV10's own forces, to 0.03 eV/Å unless a doubt says otherwise, by our optimiser, in which a learned potential only chooses the next point. Each energy is then a single point with a search for lower electronic states, magnetic ones included. The values in HSE06-D3(BJ), rev-vdW-DF2 and RPBE are such single points on r²SCAN+rVV10's structures, and not those methods' own minima or saddles. RPBE has no dispersion term, so can put a state that dispersion binds, as it does a large adsorbed molecule, far too high.", "search": "Paths were searched with the potential PET-MAD (PET-MAD-S 1.6, learned from r²SCAN without spin), with D3(BJ) added. From 1 choice of reacting atoms it relaxed 95 poses with the bonds half made, tried to climb from 1 of them to saddles, and drove the bonds from 10 other starts, and found 10 paths, repeats included. 2 of the lowest paths were then tried in DFT. The record gives one that runs downhill from the gas if there is one, and otherwise the lowest, preferring those without side reactions. Each saddle has a negative curvature in DFT, and was followed down on both sides. A lower path, or another reaction altogether, may exist.", "zero_point_terms": "They are harmonic, from the vibrations of 14 atoms at and around the reacting bonds, with all the others held. Each is for r²SCAN+rVV10's own states, and needn't suit a method whose value is between others."}, "known_errors": ["This sort of step missed our check against measurements. Against 6 measured barriers to the desorption of H₂ from Si, Ge and diamond, and of HCl and HBr from Ge, with zero-point terms added and the lowest of our mechanisms for each, r²SCAN+rVV10 was off by 0.33 eV on average (15% of their mean size), and too high in 4. On the same structures the error was 0.34 eV (15%) in HSE06-D3(BJ), 0.43 eV (19%) in rev-vdW-DF2, 0.49 eV (21%) in RPBE. Of 8 differences over 0.3 eV between those cases, r²SCAN+rVV10 had the right sign in 8, and was off by 0.63 eV (39%) on average. Most of the references rest on desorption peaks with an assumed prefactor, and are uncertain by about 15%. The largest misses, on diamond, are each for one mechanism. ", "In 94 random steps of this kind, a second search with two to four times the tries found a path more than 0.1 eV lower, or one with no barrier, in 6, where barriers averaged 1.0 eV. Six slower ones hadn't ended, and neither search can find a mechanism that wasn't among its routes.", "On our structures, mostly of non-metals, VASP's single points repeated 133 of r²SCAN+rVV10's barriers to 0.008 eV on average (1% of their mean size), and 159 reaction energies to 0.012 eV (1%). A finer k-mesh moved such values by under 0.01 eV on average (under 1%), and by 0.17 eV at most.", "Energies are electronic ones, extrapolated to no smearing, with no zero-point, thermal or entropy terms and no spin–orbit coupling. They hold for this slab and coverage, and the slab's size wasn't varied for this case."], "reacting_bonds": {"site_and_mechanism": "the two groups join and leave", "bonds_to_form": ["H83–H84"], "bonds_to_break": ["Si5–H83", "Si8–H84"]}, "outcome": "One saddle was found on the path.", "values": [{"quantity": "barrier", "definition": "The energy of the saddle less that of the surface before the step.", "eV": {"r²SCAN+rVV10": 2.37, "HSE06-D3(BJ)": 2.35, "rev-vdW-DF2": 2.3, "RPBE": 2.29}, "agreement": "The slab's 3 methods with dispersion span 0.07 eV, or 3% of r²SCAN+rVV10's value.", "zero_point_term_to_add_eV": {"r²SCAN+rVV10": -0.1}}, {"quantity": "reverse barrier", "definition": "The energy of the saddle less that of the path's end.", "eV": {"r²SCAN+rVV10": 0.11, "HSE06-D3(BJ)": 0.08, "rev-vdW-DF2": 0.1, "RPBE": 0.23}, "agreement": "The slab's 3 methods with dispersion span 0.03 eV, or 27% of r²SCAN+rVV10's value.", "zero_point_term_to_add_eV": {"r²SCAN+rVV10": 0.05}}, {"quantity": "reaction energy", "definition": "The energy of the products apart less that of the surface before the step. It's negative where the step releases energy. The surface after is the lowest of 3 relaxed forms.", "eV": {"r²SCAN+rVV10": 2.28, "HSE06-D3(BJ)": 2.32, "rev-vdW-DF2": 2.23, "RPBE": 2.05}, "agreement": "The slab's 3 methods with dispersion agree on the sign, and span 0.09 eV, or 4% of r²SCAN+rVV10's value. RPBE, without dispersion, has the same sign as r²SCAN+rVV10.", "zero_point_term_to_add_eV": {"r²SCAN+rVV10": -0.16}}, {"quantity": "reaction energy before anything leaves", "definition": "The energy of the path's end less that of the surface before the step.", "eV": {"r²SCAN+rVV10": 2.26, "HSE06-D3(BJ)": 2.27, "rev-vdW-DF2": 2.2, "RPBE": 2.06}, "agreement": "The slab's 3 methods with dispersion agree on the sign, and span 0.07 eV, or 3% of r²SCAN+rVV10's value. RPBE, without dispersion, has the same sign as r²SCAN+rVV10.", "zero_point_term_to_add_eV": {"r²SCAN+rVV10": -0.15}}, {"quantity": "desorption energy of what leaves", "definition": "The energy of the products apart less that of the path's end. It includes the surface's relaxation afterwards, and no barrier to it was searched for.", "eV": {"r²SCAN+rVV10": 0.02, "HSE06-D3(BJ)": 0.05, "rev-vdW-DF2": 0.03, "RPBE": 0.0}, "agreement": "The slab's 3 methods with dispersion agree on the sign, and span 0.03 eV.", "zero_point_term_to_add_eV": {"r²SCAN+rVV10": -0.01}}], "rate_constants": {"about": "log₁₀ of rates in s⁻¹ over one saddle at one site, by harmonic transition-state theory. Each takes its method's energies, and r²SCAN+rVV10's quantum vibrations of the atoms that the zero-point terms cover, with those under 50 cm⁻¹ raised to that. The spread is that of the methods with dispersion. It isn't the whole error, since tunnelling, other paths, anharmonic motion and the other atoms' entropy are left out. None is given where a barrier is too low for the theory, or from a molecule that the method binds by under 3kT. They haven't been checked against measurements, and aren't rates of growth or etching.", "tables": [{"of": "From the surface before the step over the saddle.", "rates": [{"celsius": 400, "log10_per_second": {"r²SCAN+rVV10": -3.0, "HSE06-D3(BJ)": -2.8, "rev-vdW-DF2": -2.5, "RPBE": -2.4}, "spread_in_decades": 0.5}, {"celsius": 600, "log10_per_second": {"r²SCAN+rVV10": 1.1, "HSE06-D3(BJ)": 1.2, "rev-vdW-DF2": 1.5, "RPBE": 1.5}, "spread_in_decades": 0.4}, {"celsius": 800, "log10_per_second": {"r²SCAN+rVV10": 3.6, "HSE06-D3(BJ)": 3.7, "rev-vdW-DF2": 4.0, "RPBE": 4.0}, "spread_in_decades": 0.4}, {"celsius": 1000, "log10_per_second": {"r²SCAN+rVV10": 5.4, "HSE06-D3(BJ)": 5.5, "rev-vdW-DF2": 5.7, "RPBE": 5.7}, "spread_in_decades": 0.3}]}]}, "states": {"about": "All of these are r²SCAN+rVV10's, unless a key names another method. An atom's number is its place in the cell, and a bonded neighbour is any atom within about 1.3 times the sum of the covalent radii, which at a saddle can be a mere contact. Energies count from the surface before the step, with any arriving gas far away. An imaginary wavenumber is from DFT's curvature along a direction that the optimiser's model gave, so its size is a lower limit. Stiff vibrations are the harmonic ones above 1300 cm⁻¹, of the atoms around the reacting bonds alone. Bader's charges are left out where their basins were doubtful, and on a slab with covalent bonds between like atoms, where their signs can mislead. Löwdin's are on another scale, and are too positive by the electrons that their orbitals miss, as their mean shows. Atoms' moments are Hirshfeld's. A slab's gap and edges are those of the whole thin slab at its k-points, surface states and underside included, so they aren't the material's own. Those points omit Γ, so they can overstate even the slab's gap, and serve only to compare states. Where a molecule has no bound empty level, its LUMO is a state of its box. The dipole is the whole cell's, and is positive where its positive end is on top.", "in_order": [{"state": "the surface before the step", "is": "a minimum", "energy_eV": 0.0, "lengths_Å": {"H83–H84": 3.03, "Si5–H83": 1.5, "Si8–H84": 1.5}, "stiff_vibrations_per_cm": [2142, 2146, 2148, 2149, 2150, 2157], "bonded_neighbours_Å": {"Si5": "H83 1.50, Si2 2.34, Si3 2.34, Si17 2.35", "Si8": "H84 1.50, Si11 2.34, Si10 2.34, Si20 2.35", "H83": "Si5 1.50", "H84": "Si8 1.50"}, "loewdin_charges_e": {"Si5": 0.14, "Si8": 0.14, "H83": -0.05, "H84": -0.05, "mean of all atoms": 0.04}, "gap_eV": {"r²SCAN+rVV10": 2.07, "HSE06-D3(BJ)": 2.5}, "band_edges_from_the_vacuum_eV": {"r²SCAN+rVV10": {"highest_filled": -5.29, "lowest_empty": -3.23}, "HSE06-D3(BJ)": {"highest_filled": -5.52, "lowest_empty": -3.02}}, "dipole_e_Å": 0.0}, {"state": "the path's start", "is": "a minimum", "energy_eV": 0.0, "lengths_Å": {"H83–H84": 3.04, "Si5–H83": 1.5, "Si8–H84": 1.5}}, {"state": "the saddle", "is": "a saddle", "energy_eV": 2.37, "lengths_Å": {"H83–H84": 0.77, "Si5–H83": 2.5, "Si8–H84": 2.5}, "angles_deg": {"Si5–H83–H84": 140, "Si8–H84–H83": 140}, "imaginary_wavenumber_per_cm": 264, "stiff_vibrations_per_cm": [2147, 2149, 2153, 2157, 3766], "bonded_neighbours_Å": {"Si5": "Si3 2.32, Si2 2.33, Si17 2.33", "Si8": "Si10 2.32, Si11 2.33, Si20 2.33", "H83": "H84 0.77", "H84": "H83 0.77"}, "loewdin_charges_e": {"Si5": 0.02, "Si8": 0.02, "H83": 0.01, "H84": 0.01, "mean of all atoms": 0.04}, "moments_muB": {"cell": 0.0, "Si8": 0.5, "Si5": -0.5}, "gap_eV": {"r²SCAN+rVV10": 1.19, "HSE06-D3(BJ)": 1.51}, "dipole_e_Å": -0.01}, {"state": "the path's end", "is": "a minimum", "energy_eV": 2.26, "lengths_Å": {"H83–H84": 0.74, "Si5–H83": 3.88, "Si8–H84": 3.89}, "stiff_vibrations_per_cm": [2146, 2148, 2151, 2156, 4419], "bonded_neighbours_Å": {"Si5": "Si17 2.33, Si2 2.33, Si3 2.33", "Si8": "Si20 2.33, Si11 2.33, Si10 2.33", "H83": "H84 0.74", "H84": "H83 0.74"}, "loewdin_charges_e": {"Si5": 0.02, "Si8": 0.02, "H83": 0.04, "H84": 0.04, "mean of all atoms": 0.04}, "moments_muB": {"cell": 0.0, "Si8": 0.56, "Si5": -0.56}, "gap_eV": {"r²SCAN+rVV10": 1.2, "HSE06-D3(BJ)": 1.54}, "dipole_e_Å": -0.02}, {"state": "the surface after the step", "is": "a minimum", "stiff_vibrations_per_cm": [2148, 2149, 2152, 2157], "bonded_neighbours_Å": {"Si5": "Si17 2.33, Si2 2.33, Si3 2.33", "Si8": "Si11 2.33, Si20 2.33, Si10 2.33"}, "loewdin_charges_e": {"Si5": 0.02, "Si8": 0.02, "mean of all atoms": 0.04}, "moments_muB": {"cell": 0.0, "Si8": -0.57, "Si5": 0.57}, "gap_eV": {"r²SCAN+rVV10": 1.2, "HSE06-D3(BJ)": 1.54}, "band_edges_from_the_vacuum_eV": {"r²SCAN+rVV10": {"highest_filled": -5.09, "lowest_empty": -3.89}, "HSE06-D3(BJ)": {"highest_filled": -5.27, "lowest_empty": -3.74}}, "dipole_e_Å": -0.02}, {"state": "the leaving gas", "is": "a molecule of H₂", "lengths_Å": {"H83–H84": 0.74}, "stiff_vibrations_per_cm": [4429], "bonded_neighbours_Å": {"H83": "H84 0.74", "H84": "H83 0.74"}, "loewdin_charges_e": {"H83": 0.04, "H84": 0.04, "mean of all atoms": 0.04}, "homo_lumo_gap_eV": {"r²SCAN+rVV10": 10.91, "HSE06-D3(BJ)": 11.49}}]}, "structures": {"about": "Positions in Å of the reacting groups and the atoms that hold them, with the vacuum along +z. The slab is periodic in its plane, so two bonded atoms may be printed a cell apart. The minima and saddles are r²SCAN+rVV10's.", "the path's start": "Si2 3.85 1.37 14.88; Si3 7.69 1.37 14.88; Si5 5.77 2.71 14.88; Si8 3.85 6.81 14.88; Si10 1.92 8.15 14.88; Si11 5.77 8.15 14.88; Si17 5.77 4.08 12.97; Si20 3.85 5.44 12.97; H83 5.77 3.58 16.09; H84 3.84 5.93 16.09", "the saddle": "Si2 3.84 1.36 14.88; Si3 7.71 1.36 14.89; Si5 5.78 2.65 14.83; Si8 3.83 6.87 14.83; Si10 1.90 8.16 14.89; Si11 5.77 8.15 14.88; Si17 5.77 4.07 12.98; Si20 3.84 5.44 12.98; H83 5.00 4.43 16.40; H84 4.60 5.09 16.40", "the path's end": "Si2 3.84 1.38 14.89; Si3 7.68 1.38 14.89; Si5 5.76 2.69 14.82; Si8 3.85 6.82 14.83; Si10 1.92 8.13 14.89; Si11 5.77 8.13 14.89; Si17 5.77 4.09 12.96; Si20 3.84 5.43 12.96; H83 4.95 4.39 18.21; H84 4.57 5.02 18.20"}, "run_times": ["relaxations with the learned potential PET-MAD and D3(BJ) (84 atoms): 28 s on 8 vCPUs (AMD EPYC).", "search for the step's paths with the learned potential PET-MAD and D3(BJ) (84 atoms): 972 s on 16 vCPUs (AMD EPYC).", "r²SCAN+rVV10 relaxation in our DFT code, with the learned potential PET-MAD choosing the steps, 6 runs (82 to 84 atoms): 50 to 144 s each on 16 vCPUs (AMD EPYC).", "r²SCAN+rVV10 single point in our DFT code, with a search for lower electronic states, 10 runs (82 to 84 atoms): 83 to 215 s each on 16 vCPUs (AMD EPYC, Intel Xeon).", "r²SCAN+rVV10 search for saddles and their ends in our DFT code, with the learned potential PET-MAD choosing the steps (84 atoms): 1,562 s on 16 vCPUs (AMD EPYC).", "r²SCAN+rVV10 relaxation of a molecule in our DFT code, with the learned potential PET-MAD choosing the steps (2 atoms): 20 s on 8 vCPUs (AMD EPYC).", "r²SCAN+rVV10 single point of a molecule in our DFT code, with a search for lower electronic states (2 atoms): 18 s on 8 vCPUs (AMD EPYC).", "rev-vdW-DF2 single point of a molecule in our DFT code, with a search for lower electronic states (2 atoms): 16 s on 8 vCPUs (Intel Xeon).", "RPBE single point of a molecule in our DFT code, with a search for lower electronic states (2 atoms): 7 s on 8 vCPUs (Intel Xeon).", "HSE06-D3(BJ) single point of a molecule in our DFT code, with a search for lower electronic states (2 atoms): 16 s on 8 vCPUs (Intel Xeon).", "rev-vdW-DF2 single point in our DFT code, with a search for lower electronic states (84 atoms): 48 s on 16 vCPUs (AMD EPYC).", "RPBE single point in our DFT code, with a search for lower electronic states (84 atoms): 34 s on 16 vCPUs (AMD EPYC).", "HSE06-D3(BJ) single point in our DFT code, with a search for lower electronic states (84 atoms): 17 s on one H200.", "rev-vdW-DF2 single points on 3 structures in our DFT code, with a search for lower electronic states (84 atoms): 231 s on 16 vCPUs (AMD EPYC).", "RPBE single points on 3 structures in our DFT code, with a search for lower electronic states (84 atoms): 230 s on 16 vCPUs (AMD EPYC).", "HSE06-D3(BJ) single points on 3 structures in our DFT code, with a search for lower electronic states (84 atoms): 39 s on one H200.", "r²SCAN+rVV10 force constants by finite differences in our DFT code, 4 runs (82 to 84 atoms): 708 to 3,832 s each on 16 vCPUs (AMD EPYC, Intel Xeon).", "r²SCAN+rVV10 force constants by finite differences in our DFT code (2 atoms): 36 s on 8 vCPUs (Intel Xeon)."]}